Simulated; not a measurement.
{"formula": "Ra2Am(BO3)2", "space_group": "C2/m", "property": "relaxed structure and formation energy", "method": {"name": "r²SCAN", "program": "dft", "known_error": "On compounds of Pa to Cm in our tests, with or without rVV10, it missed over 50 measured formation enthalpies by 0.07 to 0.08 eV per atom and 147 volumes by 2.2% on average."}, "notes": ["DFT took every step of the relaxation. No distortion of lower symmetry was looked for, except any that an order of spins or orbitals brings, so the crystal may be unstable against one.", "The values with spin–orbit coupling rest on a further run, with no atom moved and the spins started along c. All the others leave it out. With Pa to Cm we haven't tested the coupling's effect on the formation energy against measurement, and it can differ much between functionals and between programs.", "The hull is built from a list of measured and predicted phases of these elements, in the same method. Most of those were relaxed by a learned potential and then loosely by DFT, which in a few left the potential's cell as it was.", "In our tests the cohesive energies of Th to Cm missed by up to 1 eV per atom.", "The density takes Am's mass number as 243.", "A label such as O1 counts that element's sites, in the structure's order.", "Our list of phases has no other structure of this formula, so none was compared.", "Nearly all the compounds of Am and Ra from which the hull is built are copies of like elements' compounds, so a missing competing phase is likelier than usual.", "A partly filled 5f shell has several states in r²SCAN, and a calculation can end in one that is up to 0.1 eV per atom above the lowest, with another gap and another ranking of the magnetic orders. In our tests against measurement, r²SCAN bound trivalent americium too weakly, by about 0.8 eV for each Am atom, and tetravalent by 0.4. So it can make americium divalent where it really isn't.", "The moments on americium are the spins alone, without the orbital moment. In trivalent americium, the usual kind, the orbital moment cancels the spin, so americium may really have no moment.", "Radium and americium have no stable isotopes, so this crystal is radioactive.", "r²SCAN can give a metal moments that are too large, or that the real one lacks, and can choose the wrong order."], "caution": "Some of these results are doubtful; see the notes after them.", "values": {"formation_energy_eV_per_atom": -2.891, "energy_above_hull_meV_per_atom": 4, "cohesive_energy_eV_per_atom": 6.04, "band_gap_eV": 0.0, "states_at_fermi_level_per_eV_per_atom": null, "unenhanced_sommerfeld_coefficient_mJ_per_K2_per_mol_of_atoms": null, "density_g_per_cm3": 7.89, "volume_Å3_per_atom": 15.55, "magnetic_order": "ferromagnetic", "kind_of_order_is_decided_in_this_method": false, "net_moment_μB_per_formula_unit": 7.0, "formation_energy_with_spin_orbit_eV_per_atom": -2.875, "band_gap_with_spin_orbit_eV": 0.0, "states_at_fermi_level_with_spin_orbit_per_eV_per_atom": null, "dimensions_of_bonding": 3, "is_polar": false, "nearest_neighbours_Å": {"B–O": 1.39, "Am–O": 2.48, "Ra–O": 2.88}, "neighbours": {"Ra": "9 O at 2.88 to 3.11 Å", "Am": "6 O (4 at 2.48 and 2 at 2.50 Å) [AmO₆ octahedron, angles 80 to 100°]", "B": "3 O at 1.39 Å", "O1": "1 B at 1.39 Å, 1 Am at 2.50 Å and 3 Ra (2 at 2.95 and 1 at 3.11 Å)", "O2": "1 B at 1.39 Å, 1 Am at 2.48 Å and 3 Ra (1 at 2.88, 1 at 2.90 and 1 at 2.96 Å)"}, "shortest_distances_of_other_pairs_Å": {"Ra–B": 3.3, "Ra–Ra": 3.69, "Ra–Am": 3.74}, "lowest_mixture_of_other_formulas": [{"formula": "Ra3(BO3)2", "space_group": "R-3c", "share_of_atoms": 0.667, "formation_energy_eV_per_atom": -2.904, "structure_is_by_analogy": true}, {"formula": "AmBO3", "space_group": "Cmcm", "share_of_atoms": 0.173, "formation_energy_eV_per_atom": -3.038, "structure_is_by_analogy": true}, {"formula": "Am2O3", "space_group": "Ia-3", "share_of_atoms": 0.13, "formation_energy_eV_per_atom": -3.215}, {"formula": "AmB6", "space_group": "Pm-3m", "share_of_atoms": 0.03, "formation_energy_eV_per_atom": -0.5, "structure_is_by_analogy": true}], "energy_above_that_mixture_meV_per_atom": 4}, "structure": {"cell": {"a": 10.068, "b": 5.571, "c": 7.049, "beta": 120.08}, "sites": [["Ra", "4i", 0.2095, 0, 0.6862], ["Am", "2a", 0, 0, 0], ["B", "4i", 0.4421, 0, 0.2491], ["O", "4i", 0.2855, 0, 0.1711], ["O", "8j", 0.0212, 0.2848, 0.2844]], "relaxed_in": "r²SCAN", "before_relaxation": {"source": "a guess, made by putting other elements into another crystal's structure, with its cell estimated from like compounds, by learned potentials and a fit to DFT's volumes", "space_group": "C2/m", "cell": {"a": 10.137, "b": 5.646, "c": 7.092, "beta": 119.66}, "sites": [["Ra", "4i", 0.2073, 0, 0.681], ["Am", "2a", 0, 0, 0], ["B", "4i", 0.4459, 0, 0.2544], ["O", "4i", 0.2852, 0, 0.1721], ["O", "8j", 0.0275, 0.2805, 0.2907]]}}, "notes_on_the_results": {"notes": ["Another state ties with parallel spins, which are shown by convention.", "Through its 9 O, Ra shares faces with 1 Ra and 1 Am, edges with 4 Ra, 3 Am and 3 B, and corners with 6 Ra and 3 B. Through its 6 O, Am shares faces with 2 Ra, edges with 6 Ra, and corners with 6 B. Through its 3 O, B shares edges with 3 Ra, and corners with 3 Ra and 3 Am.", "The formation energy is relative to bcc Ra, distorted double hcp Am (antiferromagnetic in r²SCAN, unlike the real metal), α-rhombohedral B and O₂ molecules.", "The relaxed crystal is itself among the listed phases, one built by analogy with a form of Ba₂CaB₂O₆.", "The magnetic order is undecided, since the lowest states are too close to rank with confidence.", "It has no gap, as the valence and conduction bands overlap, by at least 0.04 eV. r²SCAN puts the filled 5f levels of americium too high and the empty ones too low, which can close a gap, and then makes its magnetic order unreliable. Such salts are usually insulators, so the real crystal may well have a gap.", "With spin–orbit coupling it has no gap, as the valence and conduction bands, of both spins together, overlap by at least 0.12 eV. Without it there is none, as they overlap by at least 0.04 eV. The two overlaps come from different k-points, so a change in them needn't all be the coupling's.", "No value is given for the states at the Fermi level or the Sommerfeld coefficient, since the states vary too steeply with energy there for an average to describe them."]}, "run_times": {"relaxation_and_ground_state": ["r²SCAN single point, 5 runs (11 atoms, spin-polarised): from 30 s (108 k-points, light settings) to 47 s (128 k-points, light settings) on 4 vCPUs (Intel Xeon), summing to 3.1 min.", "r²SCAN single point, 7 runs (spin-polarised): from 13 s (22 atoms, 60 k-points, light settings) to 67 s (22 atoms, 240 k-points) on 16 vCPUs, summing to 4.2 min.", "r²SCAN relaxation (11 atoms, 245 k-points, spin-polarised, 12 steps): 3.3 min on 16 vCPUs (AMD EPYC).", "r²SCAN single point with band energies, 3 runs (11 atoms, 480 k-points, spin-polarised): from 47 s (bands at 21 k-points) to 1.7 min (bands at 375 k-points) on 16 vCPUs (Intel Xeon), summing to 3.3 min.", "r²SCAN single point with density of states (11 atoms, 108 k-points, 864-point k-mesh for the density of states, spin-polarised): 30 s on 16 vCPUs (Intel Xeon).", "r²SCAN+SOC single point with density of states (11 atoms, 108 k-points, 864-point k-mesh for the density of states): 3.5 min on 16 vCPUs (Intel Xeon).", "r²SCAN+SOC single point with band energies (11 atoms, 108 k-points, bands at 16 k-points): 43 s on 16 vCPUs (AMD EPYC).", "Together these used 4.4 vCPU-hours."]}}